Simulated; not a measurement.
{"formula": "TlCrSnCl6", "space_group": "P312", "property": "altermagnetism and spin splitting", "method": {"name": "r²SCAN+U+rVV10 (U = 1 eV on Cr)", "program": "dft", "known_error": "Its classing of a given order agreed with a second analysis for all 137 antiferromagnets in our tests, so it is as sure as the calculated order and structure."}, "notes": ["These values belong to the calculated collinear order, which may well not be the real one, and another order would have others.", "The values leave out spin–orbit coupling.", "The remaining notes are on the crystal's structure and ground state.", "In our tests on five chlorides and bromides, the gap in r²SCAN with a U was up to 1.5 eV too narrow.", "r²SCAN+U+rVV10 can choose the wrong magnetic order, or give one to a crystal that really has none."], "structure": {"cell": {"a": 6.877, "c": 6.434}, "sites": [["Tl", "1a", 0, 0, 0], ["Cr", "1d", "1/3", "2/3", 0.5], ["Sn", "1f", "2/3", "1/3", 0.5], ["Cl", "6l", 0.0504, 0.3929, 0.2838]], "relaxed_in": "r²SCAN+U+rVV10 (U = 1 eV on Cr)", "starting_structure": "a calculated one from the Alexandria database"}, "values": {"is_altermagnet": false, "largest_spin_moment_within_a_sphere_μB": 2.73}, "ground_state": {"method": "r²SCAN+U+rVV10", "program": "dft", "energy_above_hull_meV_per_atom": 74, "magnetic_order": "antiferromagnetic"}, "notes_on_the_results": {"notes": ["In the calculated order, spins are opposed in all of the Cr–Cr pairs at 6.43 Å and in 2/3 at 6.88 Å. The real crystal's pattern can be another.", "It isn't an altermagnet, since a translation takes one spin's atoms to the other's, which makes the two spins' bands the same at every k-point. None of the orders that were searched is one."]}}